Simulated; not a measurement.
{"formula": "MgCo2V2O8", "space_group": "Pm", "property": "orbital make-up of the electronic states", "method": {"name": "r²SCAN+U (U = 2.3 eV on Co and 1 eV on V), with Löwdin's projections of the states", "program": "our DFT code", "known_error": "In our tests on eleven compounds of Cr to Ni, VASP's U, which acts on other orbitals than our DFT code's, gave the d states 1 to 9 points more of the valence edge, in one made the lowest empty state another band's, and moved the d states' centre up by up to 0.4 eV and the anion's p down by up to 0.6 in the five where those were compared, while another choice of orbitals often changes a share by 10 to 60% of itself."}, "notes": ["Our DFT code projects the states on free atoms' orbitals, made orthogonal by Löwdin's method, and our own script averages over energy, so counts and shares are approximate.", "A shell's centre is the mean energy of the middle 80% of its filled states, over all its element's atoms, and its marks are the means around their 10% and 90% points. Its count includes its share of the bonds, so a formally empty shell has one too.", "What a shell has below the lowest energy that is counted, as in the 2s bands of N, O and F, is left out, so its count can be short.", "Energies are from the valence-band top, and states are counted down to −12 eV. A shell may have gaps between its marks, so its centre is a mean and needn't be a level. Weight in a distant band can pull a mark far out, and the centre too.", "The U lowers the filled states of the shell that it acts on and raises the empty ones, so these figures depend on its size.", "The shares of the highest filled and the lowest empty state are means over any states that are degenerate with them. Those within 0.3 eV can differ, since a flatter band nearby can outweigh that state.", "The rest of the states lies in shells that aren't named, such as most elements' outer s, or in no orbital, as between the atoms. Most metals' empty p shells aren't projected on, so their neighbours' counts and shares take in part of that weight.", "The remaining notes are on the crystal's structure and ground state.", "The crystal's structure is within 0.1 Å of space group Amm2.", "In our tests on oxides, the gap in r²SCAN with a U missed measured ones by 0.5 eV on average, and was about as often too wide as too narrow.", "r²SCAN+U can choose the wrong magnetic order, or give one to a crystal that really has none.", "With a U, an order of the d orbitals can distort a crystal far more than it really does."], "caution": "The crystal's structure or ground state is in some doubt; see the notes after the results.", "values": {"filled_shells": {"Co 3d": {"electrons_per_atom": 7.1, "centre_eV": -2.53, "lower_mark_eV": -5.2, "upper_mark_eV": -0.3}, "V 3d": {"electrons_per_atom": 2.9, "centre_eV": -3.87, "lower_mark_eV": -5.3, "upper_mark_eV": -1.7}, "O 2p": {"electrons_per_atom": 5.0, "centre_eV": -3.14, "lower_mark_eV": -5.1, "upper_mark_eV": -1.1}}, "shares_within_0.3_eV_of_the_valence_band_top_percent": {"Co 3d": 63, "O 2p": 34, "V 3d": 2, "the rest": 1}, "shares_within_0.3_eV_of_the_conduction_band_bottom_percent": {"V 3d": 61, "O 2p": 18, "Co 3d": 15, "the rest": 6}, "shares_of_the_highest_filled_state_percent": {"Co 3d": 66, "O 2p": 31, "V 3d": 1, "the rest": 1}, "shares_of_the_lowest_empty_state_percent": {"V 3d": 69, "O 2p": 20, "the rest": 10}, "other_spins_edge_below_the_valence_band_top_eV": 0.09, "other_spins_edge_above_the_conduction_band_bottom_eV": 0.02, "top_and_bottom_have_opposite_spins": true}, "structure": {"cell": {"a": 5.134, "b": 6.327, "c": 5.16, "beta": 113.72}, "sites": [["Mg", "1a", 0, 0, 0], ["Co", "2c", 0.3364, 0.2573, 0.6582], ["V", "1a", 0.6822, 0, 0.3121], ["V", "1b", 0.982, 0.5, 0.0154], ["O", "1a", 0.0602, 0, 0.4213], ["O", "1a", 0.5731, 0, 0.9353], ["O", "1b", 0.1164, 0.5, 0.3783], ["O", "1b", 0.6186, 0.5, 0.8842], ["O", "2c", 0.0953, 0.2756, 0.9002], ["O", "2c", 0.566, 0.2089, 0.4245]], "relaxed_in": "r²SCAN+U (U = 2.3 eV on Co and 1 eV on V)", "starting_structure": "a calculated one from the Materials Project"}, "ground_state": {"method": "r²SCAN+U", "program": "our DFT code", "energy_above_hull_meV_per_atom": 84, "magnetic_order": "ferromagnetic", "kind_of_order_is_decided_in_this_method": false}, "notes_on_the_results": {"notes": ["The remaining notes are on the crystal's structure and ground state.", "The crystal's relaxation began in space group Amm2 with 13 atoms in the primitive cell, and didn't keep that symmetry.", "Another structure of this formula, one from the Materials Project in space group C2/m, lies 65 meV per atom below the crystal.", "The magnetic order is undecided, since the lowest states are too close to rank with confidence.", "The gap depends on the order: in r²SCAN+U and on the same k-points, another state, with opposed spins and no net moment, has a gap that is 0.06 eV wider.", "The electrons with a U may settle in several states, and this is the lowest that a search found in this cell."]}, "run_times": {"this_property": ["Our DFT code, r²SCAN+U single point with density of states (13 atoms, 144 k-points, 1,296-point k-mesh for the density of states, spin-polarised): 1.9 min on 16 vCPUs (AMD EPYC)."]}}